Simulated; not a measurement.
{"fragment": "CH3C(CH2)(CH3)NH2", "formula": "C4H10N", "face": "Co(0001)", "about": "Part of a network of reactions for the thermal atomic layer deposition of Co on itself. The slab was cut from the crystal at rev-vdW-DF2's lattice (a = 2.478, c = 4.003 Å), and is 6.0 Å thick, with its lowest 50% of atoms held. It's a magnet in rev-vdW-DF2, with up to 1.7 μB on an atom, and the learned potentials that proposed its structures take no spin. In rev-vdW-DF2's tests of this slab with Cl, CO and an adatom, a finer k-mesh than the energies' moved an energy of adsorption by up to 0.02 eV (1.2%), a wider cell (where the site was the same) by 0.01 eV (0.7%), and more held layers by 0.02 eV (0.9%), where the percentages are of those energies' mean size. r²SCAN+rVV10 makes the clean slab a stronger magnet than rev-vdW-DF2 does (1.80 μB an atom against 1.67), and can stand apart on it: counted from CH₄ and H₂, it puts a C atom 0.67 eV higher, against at most 0.13 on the pure metals without spin.", "method": "Plane-wave PAW DFT. rev-vdW-DF2 made the structures and vibrations, from starts that learned potentials proposed, and r²SCAN+rVV10, optB88-vdW and RPBE are single points on those structures. optB88-vdW is close kin to rev-vdW-DF2, so their agreement shows little, and RPBE has no dispersion, so it binds large fragments too weakly. A star marks what is adsorbed. Each fragment is alone in its cell on a clean face, where a film that grows is crowded and rough. Energies are electronic, with no zero-point energy unless they say so. The slab is Co64, with its lowest 32 atoms held, in a cell of 0.85 nm² by 25 Å, with a dipole correction. Its k-mesh is 2×2 shifted for structures and 3×3 shifted for energies, which are extrapolated from a Gaussian smearing of 0.2 eV. Each energy had a search for lower electronic states. rev-vdW-DF2's also tested for a magnet, and the other methods have spin only where it found one. Free molecules and solids were relaxed in rev-vdW-DF2 too, in cells and meshes of their own, and each method has one cutoff for them and the slab. Atoms count as bonded within 1.22 times the sum of their covalent radii plus 0.1 Å, and hollows of different stacking aren't told apart. Wavenumbers are with the slab held still, so by the reduced mass the stretch of a bond to one of its atoms is too low, by up to about half where that atom is much the lighter.", "search": "The learned potential PET-MAD relaxed 112 starts, which were made by docking it at random sites. It then tried 96 changes to the lowest. Another learned potential relaxed 144 more starts. DFT relaxed 3 of the proposed structures.", "known_errors": ["Against 9 binding energies of H, O and small molecules on Ru, Rh and Ir, derived from measurements, the mean absolute error was 0.33 eV (29% of the mean size) in rev-vdW-DF2, 0.49 (43%) in r²SCAN+rVV10, 0.33 (29%) in optB88-vdW and 0.29 (25%) in RPBE. In rev-vdW-DF2, all of them were too strong. RPBE's error is mostly that of NH₃ and two alkanes, which it binds too weakly or not at all. In rev-vdW-DF2, 7 differences between them of over 0.2 eV (0.61 on average) were 25% off, and 100% had the right sign. So rev-vdW-DF2 missed our pass mark (0.2 eV and 25%, with differences under 50% off and 85% right in sign). Trends between faces are barely tested. No measured case had a halogen, a precursor or a large ligand, or was on Mo or a compound.", "A random 75 early fragments were searched again, about three times as hard and from another seed. In rev-vdW-DF2 that found a state over 0.1 eV lower (3% of a mean formation energy) in 6 of them, by at most 0.8 eV. The larger ones among them had had about 50 to 65 starts on PET-MAD, where later ones have 112."], "first_starts_that_became_something_else_on_PET-MAD": {"CH3C(CH2)CH3* + NH2*": 9, "CH3C(CH2)2NH2* + H*": 1}, "formation_energy_eV": {"reaction": "4 CH4(g) + NH3(g) → CH3C(CH2)(CH3)NH2* + 4.5 H2(g)", "rev-vdW-DF2": 2.11, "r²SCAN+rVV10": 2.35, "optB88-vdW": 2.12, "RPBE": 4.15, "range": "2.04 eV, 76% of their mean size (0.24 eV without RPBE)", "signs": "agree"}, "in_rev-vdW-DF2": {"bonded": "C to 2 Co; H to 1 Co; N to 1 Co", "bonds_to_the_slab_Å": {"C1–Co(s)": [2.07, 2.22], "H3–Co(s)": [1.82], "N13–Co(s)": [2.08]}, "own_bonds_Å": {"C1–H3": 1.15, "C1–C4": 1.54, "C4–C5": 1.53, "C4–C9": 1.54, "C4–N13": 1.5}, "bader_charge_e": -0.25, "bader_charges_e": {"C1": -0.3, "C4": 0.33, "C5": 0.01, "C9": 0.01, "N13": -0.98}, "work_function_eV": {"clean": 5.21, "with_it": 3.83}, "d_band_centre_of_the_bonded_atoms_when_clean_eV": -1.39, "moment_of_the_cell_μB": {"clean": 106.89, "with_it": 106.07}, "largest_move_of_a_slab_atom_Å": 0.13, "wavenumbers_cm-1": "75 80 97 157 210 216 239 296 360 368 412 495 523 537 624 741 876 893 927 974 1009 1039 1061 1145 1189 1207 1283 1344 1365 1376 1412 1425 1445 1448 1567 2432 2887 2894 2927 2964 2993 3008 3013 3310 3382", "structure_Å": "C1 0.00 0.00 1.82; H2 0.31 -0.96 2.29; H3 -1.14 -0.12 1.84; C4 0.27 1.14 2.83; C5 1.75 1.24 3.21; H6 2.11 0.28 3.59; H7 1.90 2.01 3.99; H8 2.37 1.50 2.33; C9 -0.57 0.92 4.10; H10 -0.29 -0.02 4.59; H11 -1.64 0.87 3.85; H12 -0.41 1.74 4.82; N13 -0.15 2.43 2.18; H14 0.38 3.22 2.57; H15 -1.14 2.62 2.40; Co(s) -1.32 0.20 0.05; Co(s) 1.12 0.17 0.09; Co(s) -0.08 2.42 0.11"}, "run_times": ["a search for a fragment's poses with the learned potential PET-MAD (79 atoms): 731 s on 16 vCPUs (Intel Xeon).", "relaxations with a learned potential, and not DFT (79 atoms): 34 s on one shared H100.", "rev-vdW-DF2 relaxation of a slab, 4 runs (64 to 79 atoms): 82 to 525 s each on 16 vCPUs (AMD EPYC, Intel Xeon).", "rev-vdW-DF2 single point on a slab, with a search for lower electronic states, 3 runs (64 to 79 atoms): 125 to 431 s each on 16 vCPUs (AMD EPYC, Intel Xeon).", "r²SCAN+rVV10 single point on a slab, with a search for lower electronic states, 2 runs (64 to 79 atoms): 301 to 1,045 s each on 16 vCPUs (AMD EPYC, Intel Xeon).", "optB88-vdW single point on a slab, with a search for lower electronic states, 2 runs (64 to 79 atoms): 136 to 152 s each on 16 vCPUs (AMD EPYC).", "RPBE single point on a slab, with a search for lower electronic states, 2 runs (64 to 79 atoms): 103 to 278 s each on 16 vCPUs (AMD EPYC, Intel Xeon).", "rev-vdW-DF2 force constants of an adsorbate by finite differences in the DFT code, 3 runs (79 atoms): 890 to 3,013 s each on 16 vCPUs (AMD EPYC, Intel Xeon)."]}